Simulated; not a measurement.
{"formula": "Nb2Pd3Se8", "space_group": "Pbam", "property": "relaxed structure and formation energy", "method": {"name": "r²SCAN", "program": "dft", "known_error": "On compounds other than oxides and halides in our tests, it missed measured formation enthalpies by 0.06 eV per atom and volumes by 1.6% on average. Its competing phases and elements may have used any of our builds. Put on one zero, their energies agreed within 0.13 meV per atom in nine of ten, but about one magnetic run in fifty ended in another state."}, "notes": ["A learned potential took the relaxation's first steps, and DFT finished it. No distortion of lower symmetry was looked for, except any that an order of spins or orbitals brings, so the crystal may be unstable against one.", "The hull is built from a list of measured and predicted phases of these elements, in the same method. Most of those were relaxed by a learned potential and then loosely by DFT, which in a few left the potential's cell as it was.", "In our tests the cohesive energies of 22 transition metals missed by 0.4 eV per atom on average, and a compound carries its elements' errors in proportion.", "A label such as Pd1 counts that element's sites, in the structure's order.", "Our list of phases has no other structure of this formula, so none was compared."], "values": {"formation_energy_eV_per_atom": -0.727, "energy_above_hull_meV_per_atom": 0, "cohesive_energy_eV_per_atom": 4.22, "band_gap_eV": 0.7, "gap_is_direct": false, "least_direct_gap_eV": 0.77, "density_g_per_cm3": 6.19, "volume_Å3_per_atom": 23.44, "magnetic_order": "none", "dimensions_of_bonding": 3, "is_polar": false, "nearest_neighbours_Å": {"Pd–Se": 2.44, "Nb–Se": 2.56}, "neighbours": {"Pd1": "4 Se (2 at 2.44 and 2 at 2.46 Å) [PdSe₄ square, angles 82 to 98°]", "Pd2": "5 Se (4 at 2.48 and 1 at 2.65 Å) and 2 Nb at 2.95 Å", "Nb": "6 Se at 2.56 to 2.64 Å and 2 Pd at 2.95 Å [NbSe₆ trigonal prism]", "Se1": "2 Pd at 2.44 and 2.65 Å and 2 Nb at 2.64 Å", "Se2": "1 Pd at 2.46 Å and 2 Nb at 2.63 Å", "Se3 and Se4": "2 Pd at 2.48 Å and 1 Nb at 2.56 to 2.57 Å"}, "shortest_distances_of_other_pairs_Å": {"Pd–Pd": 3.59, "Nb–Nb": 3.59}, "lowest_mixture_of_other_formulas": [{"formula": "Nb2PdSe6", "space_group": "C2/m", "share_of_atoms": 0.692, "formation_energy_eV_per_atom": -0.813, "structure_is_by_analogy": true}, {"formula": "PdSe", "space_group": "P4_2/m", "share_of_atoms": 0.308, "formation_energy_eV_per_atom": -0.389, "structure_is_from": "the Materials Project"}], "energy_above_that_mixture_meV_per_atom": -44}, "structure": {"cell": {"a": 11.029, "b": 15.384, "c": 3.592}, "sites": [["Pd", "2a", 0, 0, 0], ["Pd", "4g", 0.1398, 0.2776, 0], ["Nb", "4h", 0.2, 0.8776, 0.5], ["Se", "4g", 0.0316, 0.8427, 0], ["Se", "4g", 0.2227, 0.0011, 0], ["Se", "4h", 0.0672, 0.3756, 0.5], ["Se", "4h", 0.2341, 0.7131, 0.5]], "relaxed_in": "r²SCAN", "before_relaxation": {"source": "a calculated one from the Materials Project", "space_group": "Pbam", "cell": {"a": 10.961, "b": 15.386, "c": 3.6}, "sites": [["Pd", "2a", 0, 0, 0], ["Pd", "4g", 0.1327, 0.2798, 0], ["Nb", "4h", 0.2048, 0.8799, 0.5], ["Se", "4g", 0.0357, 0.8432, 0], ["Se", "4g", 0.2245, 0.004, 0], ["Se", "4h", 0.06, 0.3779, 0.5], ["Se", "4h", 0.241, 0.7151, 0.5]]}}, "notes_on_the_results": {"notes": ["Through its 4 Se, Pd1 shares edges with 4 Nb, and corners with 2 Pd (Pd–Se–Pd 126°). Through its 5 Se, Pd2 shares edges with 2 Pd and 2 Nb, and corners with 1 Pd (Pd–Se–Pd 126°) and 2 Nb. Through its 6 Se, Nb shares edges with 4 Pd and 2 Nb, and corners with 2 Pd.", "The formation energy is relative to fcc Pd (ferromagnetic in r²SCAN, unlike the real metal; the moments lower that metal by about 10 meV per Pd atom), bcc Nb and trigonal Se.", "The relaxed crystal is itself among the listed phases, one from the Materials Project, and the Materials Project or the COD lists a sample in its space group.", "No moments survive from a start with parallel spins.", "The band gap is indirect, from a point near k = (0, 0.44, 0) to Γ. At their nearest, the two edges' k-points lie 0.18 Å⁻¹ apart. The least direct gap lies at a point near k = (0, 0.17, 0). Here k is in the reciprocal axes of the conventional cell.", "At its size, the gap in r²SCAN is typically 20 to 40% too narrow, by our tests, and can be under half the real one."]}, "run_times": {"relaxation_and_ground_state": ["The learned potential PET-MAD, first guess at the structure, which DFT may not use (26 atoms): 12 s on 4 vCPUs (Intel Xeon).", "r²SCAN single point (26 atoms, 20 k-points, spin-polarised): 57 s on 4 vCPUs (AMD EPYC).", "r²SCAN single point, 2 runs (26 atoms): 19 s (64 k-points) and 20 s (72 k-points) on 16 vCPUs (AMD EPYC).", "r²SCAN relaxation (26 atoms, 32 k-points, 6 steps): 29 s on 16 vCPUs (AMD EPYC).", "r²SCAN single point with band energies, 3 runs (26 atoms, 40 k-points): from 21 s (bands at 27 k-points) to 37 s (bands at 62 k-points) on 16 vCPUs (AMD EPYC), summing to 82 s.", "Together these used 45 vCPU-minutes."]}}